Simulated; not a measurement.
{"formula": "K3NpSn2Se6", "space_group": "C2/m", "property": "electric field gradients and quadrupole couplings", "method": {"name": "r²SCAN+rVV10", "program": "dft", "known_error": "In our tests on 74 crystals, none a known magnet or with a U, 83 quadrupole couplings lay typically 10% from the measured ones, but small ones can be far off, and in four salts with nearly degenerate d orbitals Fe's Mössbauer splittings were mostly 1.6 to 3 times too large."}, "notes": ["The gradients are for atoms at rest. Vzz is the tensor's principal value of largest size. A coupling is the size of eQVzz/h, for the isotope's tabulated quadrupole moment Q (Stone, IAEA, INDC(NDS)-0833, 2021). A site's number counts its element's sites in the structure's order.", "Spin–orbit coupling is left out, which can move the gradients at and beside Np and Sn. In our tests it moved some heavy elements' by next to nothing, and Bi's in Bi₂Se₃ by over half.", "The gradients are those of the magnetic state, whose order, uneven filling of the orbitals or slight distortion can give a site a gradient or an asymmetry that the structure's symmetry forbids. Where it makes a site's atoms differ, the largest is given. An NQR line leaves out the hyperfine field of that order, which would split it.", "The remaining notes are on the crystal's structure and ground state.", "A partly filled 5f shell has several states in r²SCAN, and a calculation can end in one that is up to 0.1 eV per atom above the lowest, with another gap and another ranking of the magnetic orders.", "The ground state's moments on neptunium are the spins alone, without the orbital moments that spin–orbit coupling brings. The real moments on neptunium, and their order, may be quite different, or they may vanish.", "r²SCAN+rVV10 can give a metal moments that are too large, or that the real one lacks, and can choose the wrong order."], "caution": "Some of these results are doubtful; see the notes after them.", "structure": {"cell": {"a": 7.373, "b": 12.769, "c": 7.857, "beta": 108.15}, "sites": [["K", "2a", 0, 0, 0], ["K", "4g", 0, 0.3281, 0], ["Np", "2d", 0, 0.5, 0.5], ["Sn", "4h", 0, 0.1658, 0.5], ["Se", "4i", 0.2471, 0, 0.7075], ["Se", "8j", 0.2296, 0.3388, 0.7059]], "relaxed_in": "r²SCAN+rVV10", "starting_structure": "a calculated one from the Alexandria database"}, "values": {"sites": {"K1": {"Vzz_1e21_V_per_m2": -1.52, "asymmetry": 0.09, "Vzz_axis": "at 41° to its shortest bond (to Se)", "isotope": "39K", "quadrupole_coupling_size_MHz": 2.22, "highest_NQR_line_MHz": 1.11}, "K2": {"Vzz_1e21_V_per_m2": -1.38, "asymmetry": 0.08, "Vzz_axis": "at 41° to its shortest bond (to Se)", "isotope": "39K", "quadrupole_coupling_size_MHz": 2.02, "highest_NQR_line_MHz": 1.01}, "Np": {"Vzz_1e21_V_per_m2": null}, "Sn": {"Vzz_1e21_V_per_m2": -0.57, "asymmetry": 0.14}, "Se1": {"Vzz_1e21_V_per_m2": -11.9, "asymmetry": 0.35}, "Se2": {"Vzz_1e21_V_per_m2": -11.7, "asymmetry": 0.51}}}, "ground_state": {"method": "r²SCAN+rVV10", "program": "dft", "energy_above_hull_meV_per_atom": 26, "magnetic_order": "antiferromagnetic"}, "notes_on_the_results": {"notes": ["In 10²¹ V/m², Vzz comes out as +9.99 (asymmetry 0.05) at Np. That isn't given as a value, since the f shell may be partly filled, and this calculation can't be relied on for which of its orbitals are filled.", "At Sn, Se1 and Se2, a coarser mesh of k-points may change the gradient by up to a quarter, or by 0.04 × 10²¹ V/m² where it is small.", "The remaining notes are on the crystal's structure and ground state.", "The ground state's Fermi level lies about 0.4 eV below a gap of about 0.4 eV, with 2 holes between them for every 24 atoms. r²SCAN puts the filled 5f levels of neptunium too high and the empty ones too low, which can close a gap."]}, "run_times": {"this_property": ["r²SCAN+rVV10 single point with electric field gradients, 2 runs (24 atoms, spin-polarised): 1.8 min (144 k-points) and 2.8 min (280 k-points) on 16 vCPUs (AMD EPYC)."]}}